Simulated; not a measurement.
{"formula": "Zr(PO4)F", "space_group": "C2/c", "property": "point defect", "of": {"defect": "interstitial O"}, "method": {"name": "HSE06 supercell at one k-point, with the atoms held where r²SCAN left them after a search in PBEsol, and corrected for its size", "program": "VASP 6.6.1, with our DFT code for the band gap and the permittivities, and pydefect 0.10.1 for the correction"}, "notes": ["Charges from +2 to −2 were calculated, in a supercell of 70 atoms whose images lie 10.7 Å apart. There, at one mean-value k-point, away from Γ, VASP relaxed 22 defect structures with PBEsol, and then, with r²SCAN, the best at each charge that the defect held. A relaxation stops, often at its first step in the second functional, once it is predicted to gain under 4 meV more in the first or 8 meV in the second, and that gain is counted. One that runs out of steps may have up to 50 meV left. The size correction (after Kumagai and Oba) uses a static permittivity of 7.9 to 10.6 by axis.", "Each charge's spin was chosen at a k-point that splits degenerate levels, and in PBEsol unless another came close there, so a higher one may be the true one. Only its likeliest places were calculated, so a lower one may have been missed. Only the nearest neighbours are listed, so longer bonds may be left out.", "The remaining notes are on the crystal's structure and ground state.", "The gap in r²SCAN is typically 20 to 30% too narrow, by our tests."], "caution": "Some of these results are doubtful; see the notes after them.", "structure": {"cell": {"a": 7.717, "b": 7.373, "c": 7.715, "beta": 117.81}, "sites": [["Zr", "4c", 0.25, 0.25, 0], ["P", "4e", 0, 0.1303, 0.25], ["O", "8f", 0.0978, 0.2494, 0.1585], ["O", "8f", 0.1553, 0.0084, 0.408], ["F", "4e", 0, 0.6632, 0.25]], "relaxed_in": "r²SCAN", "starting_structure": "a guess, made by putting other elements into another crystal's structure, and relaxing or resizing it with learned potentials"}, "values": {"host_band_gap_eV": 6.13, "stable_charges": [1, 0, -2], "further_charges_may_be_stable": true, "transition_levels": [{"charges": "+1/0", "above_valence_band_eV": 1.33, "below_conduction_band_eV": 4.8}, {"charges": "0/-2", "above_valence_band_eV": 2.64, "below_conduction_band_eV": 3.49}]}, "ground_state": {"method": "r²SCAN", "program": "our DFT code", "energy_above_hull_meV_per_atom": 7, "magnetic_order": "none"}, "notes_on_the_results": {"notes": ["VASP then ran HSE06 on five of the defect's structures and on the perfect cell, with the atoms held. Those are the states that were stable in r²SCAN or might become so, and the hybrid hasn't tested any other charge. The valence-band top is the perfect cell's highest level, moved by r²SCAN's step from its k-point to the true top, and the gap of 6.1 eV is HSE06's by our DFT code.", "As the Fermi level rises through the gap, the defect's charge goes from +1 to 0, then −2. (+1/0) lies 1.33 eV above the valence-band top and 4.80 eV below the conduction-band bottom. (0/−2) lies 2.64 eV above the valence-band top and 3.49 eV below the conduction-band bottom. It takes more than one electron at once, but there the charge −1 lies 0.01 eV higher, so near that a negative U isn't shown.", "Counting from the valence-band top, the study from r²SCAN's energies, in the same gap, has (+1/0) at 1.35 eV; (0/−1) at 2.39 eV; (−1/−2) at 2.61 eV.", "At a charge of −2, it has 2 Zr at 1.96 Å and 1 F at 2.34 Å, and one F atom has moved 1.6 Å away from it. At a charge of 0, it has 1 O at 1.48 Å. At a charge of +1, with one unpaired electron and 91% of the atoms' spin on two O, it has 1 O at 1.36 Å.", "At a charge of +1, HSE06 leaves a force of 1.5 eV/Å, net of any in the perfect cell, on an atom, so that state might gain up to some tenths of an eV by relaxing.", "HSE06 often makes so wide a gap too narrow, by a few tenths of an eV or, in the widest, by over 2 eV, so levels may lie further from one edge or both than is given, and one just inside the true gap may be missed."], "on_the_method": {"known_error": "This sort of defect wasn't checked systematically, but donors' levels deeper than 0.1 eV were 0.3 eV from measured ones on average, and anion vacancies' 0.5 eV."}}, "run_times": {"this_property": ["Our DFT code, r²SCAN single point (14 atoms, 45 k-points): 8 s on 4 vCPUs (Intel Xeon).", "Our DFT code, HSE06 single point with band energies (14 atoms, 45 k-points, bands at 5 k-points): 53 s on 16 vCPUs (Intel Xeon).", "Our DFT code, r²SCAN single point with band energies (14 atoms, 96 k-points, bands at 4 k-points): 11 s on 4 vCPUs (Intel Xeon).", "Our DFT code, r²SCAN DFPT Γ-point phonons, permittivity and Born charges with their ground state (14 atoms, 45 k-points, further k-points of its own for the field's response): 35 s on 16 vCPUs (Intel Xeon).", "pydefect, finite-size charge corrections, 22 runs: 2 to 4 s each on 4 vCPUs, summing to 55 s.", "Its runs, timed or not, include those on the perfect crystal, and the semilocal search for the defect's structures."]}}